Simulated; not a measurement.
{"formula": "Bi6ZnO7(PO4)2", "space_group": "C2", "property": "point defect", "of": {"defect": "Bi on Zn's site"}, "method": {"name": "HSE06 supercell at one k-point, with the atoms held where r²SCAN left them after a search in PBEsol, and corrected for its size", "program": "VASP 6.6.1, with our DFT code for the band gap and the permittivities, and pydefect 0.10.1 for the correction", "known_error": "This sort of defect wasn't checked systematically, but donors' levels deeper than 0.1 eV were 0.3 eV from measured ones on average, and anion vacancies' 0.5 eV."}, "notes": ["Charges from +3 to +1 were calculated, in a supercell of 144 atoms whose images lie 11.2 Å apart. There, at one mean-value k-point, away from Γ, VASP relaxed eleven defect structures with PBEsol, and then, with r²SCAN, the best at each charge that the defect held. A relaxation stops, often at its first step in the second functional, once it is predicted to gain under 4 meV more in the first or 8 meV in the second, and that gain is counted. One that runs out of steps may have up to 50 meV left. The size correction (after Kumagai and Oba) uses a static permittivity of 20 to 38 by axis.", "Only the nearest neighbours are listed, so longer bonds may be left out.", "In such a compound of Bi, HSE06's gap may be too wide as well as too narrow, and the levels' depths err with it.", "The remaining notes are on the crystal's structure and ground state.", "With spin–orbit coupling a gap in r²SCAN is usually too narrow, so it needn't be nearer the real one than the gap without."], "caution": "Some of these results are doubtful; see the notes after them.", "structure": {"cell": {"a": 15.232, "b": 5.456, "c": 17.123, "beta": 104.6}, "sites": [["Bi", "4c", 0.0219, 0, 0.4039], ["Bi", "4c", 0.0278, 0.543, 0.7444], ["Bi", "4c", 0.0709, 1.0072, 0.924], ["Bi", "4c", 0.0958, 0.5032, 0.0881], ["Bi", "4c", 0.1429, 0.0201, 0.244], ["Bi", "4c", 0.2083, 0.4855, 0.3904], ["Zn", "4c", 0.1893, 0.9761, 0.77], ["P", "4c", 0.1389, 0.4371, 0.5754], ["P", "4c", 0.2163, 0.4667, 0.8979], ["O", "2a", 0, 0.26, 0], ["O", "2a", 0, 0.7502, 0], ["O", "4c", 0.0229, 0.7373, 0.1612], ["O", "4c", 0.0327, 0.2333, 0.1595], ["O", "4c", 0.0516, 0.3837, 0.6044], ["O", "4c", 0.0688, 0.911, 0.7099], ["O", "4c", 0.0924, 0.7201, 0.3375], ["O", "4c", 0.0944, 0.2102, 0.3365], ["O", "4c", 0.1409, 0.2719, 0.5026], ["O", "4c", 0.1438, 0.7087, 0.5553], ["O", "4c", 0.1754, 0.6945, 0.8462], ["O", "4c", 0.176, 0.4502, 0.9706], ["O", "4c", 0.1808, 0.2386, 0.8438], ["O", "4c", 0.1795, -0.0239, 0.0835], ["O", "4c", 0.2063, 0.4034, 0.2646], ["O", "4c", 0.2222, 0.3598, 0.6449]], "relaxed_in": "r²SCAN", "starting_structure": "a calculated one from the Materials Project"}, "values": {"host_band_gap_eV": 4.06, "stable_charges": null, "transition_levels": [{"charges": "+3/+1", "above_valence_band_eV": 0.98, "below_conduction_band_eV": 3.08}, {"charges": "+1/0", "above_valence_band_eV": null, "below_conduction_band_eV": null}]}, "ground_state": {"method": "r²SCAN", "program": "our DFT code", "energy_above_hull_meV_per_atom": 0, "magnetic_order": "none"}, "notes_on_the_results": {"notes": ["VASP then ran HSE06 on three of the defect's structures and on the perfect cell, with the atoms held. Those are the states that were stable in r²SCAN or might become so, and the hybrid hasn't tested any other charge. The valence-band top is the perfect cell's highest level, moved by r²SCAN's step from its k-point to the true top, and the gap of 4.1 eV is HSE06's by our DFT code. These values leave out spin–orbit coupling, which narrows the ground state's gap by 0.39 eV.", "The study in r²SCAN has these doubts. No charge more negative than +1 was calculated. The defect may rearrange again to take more carriers, so which of those are stable isn't known. The hybrid ran only on its structures, so a level beside a charge of 0 isn't settled here either.", "As the Fermi level rises through the gap, the defect's charge seems to go from +3 to +1, then 0. (+3/+1) lies 0.98 eV above the valence-band top and 3.08 eV below the conduction-band bottom. It takes more than one electron at once (negative U), and there the charge +2 lies 0.34 eV higher. (+1/0) isn't settled: at a charge of 0, its electron might trap itself in so polar a crystal, and no distortion that would trap it was calculated. It isn't known whether the defect can turn negative.", "Counting from the valence-band top, the study from r²SCAN's energies, in the same gap, has (+3/+1) at 1.05 eV; (+1/0) not settled. Not all of that study's levels are settled.", "At a charge of +3, it has 6 O at 1.99 to 2.26 Å, where Zn had 4 O at 1.87 to 2.06 Å, and lies 0.5 Å off the site, and one O atom has moved 1.2 Å towards the defect's site. At a charge of +1, it has 5 O at 2.08 to 2.50 Å, where Zn had 4 O at 1.87 to 2.06 Å, and lies 0.4 Å off the site, and 2 O atoms have moved 1.2 to 1.3 Å away from the defect's site.", "At a charge of +3, HSE06 leaves a force of 0.8 eV/Å, net of any in the perfect cell, on an atom, so that state might gain up to some tenths of an eV by relaxing.", "The remaining notes are on the crystal's structure and ground state.", "The ground state's band edges weren't searched for again with spin–orbit coupling, so its gap with that may be too wide.", "Without spin–orbit coupling, a wide gap in r²SCAN of an oxide of Bi is typically within about 10% of the measured edge of absorption."]}, "run_times": {"this_property": ["Our DFT code, r²SCAN single point, 2 runs (48 atoms): 20 s (25 k-points) and 49 s (80 k-points) on 16 vCPUs (AMD EPYC).", "Our DFT code, HSE06 single point with band energies (48 atoms, 12 k-points, bands at 5 k-points): 7.1 min on 32 vCPUs (AMD EPYC).", "Our DFT code, r²SCAN single point with band energies (48 atoms, 36 k-points, bands at 4 k-points): 28 s on 16 vCPUs (AMD EPYC).", "Our DFT code, r²SCAN DFPT Γ-point phonons, permittivity and Born charges with their ground state (48 atoms, 25 k-points, further k-points of its own for the field's response): 9.5 min on 16 vCPUs (AMD EPYC).", "pydefect, finite-size charge corrections, 17 runs: 2 to 4 s each on 4 vCPUs (AMD EPYC), summing to 55 s.", "Its runs, timed or not, include those on the perfect crystal, and the semilocal search for the defect's structures."]}}